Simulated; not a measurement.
{"molecule": "Ga(NH2)2", "what": "The cross section and rate for the ionisation of diamidogallium by electrons, with its polarisability, in the gas", "formula": "H4GaN2", "ligands": {"NH2": "amido"}, "about": "Each species is calculated as one molecule in vacuum, in its lowest form found. Molecules are chosen to fill series, and some have never been made.", "series": ["The ions of M(NH2)2, in the gas", "The ions of Ga(NH2)X, in the gas", "The ions of GaX2, in the gas", "The ions of GaH₂₋ₙ(NH2)ₙ, in the gas", "The ions of GaMe₂₋ₙ(NH2)ₙ, in the gas", "The ions of GaF₂₋ₙ(NH2)ₙ, in the gas", "The ions of GaCl₂₋ₙ(NH2)ₙ, in the gas", "The ions of Ga(NH2)ₙ, in the gas"], "method": {"structure": "The lowest form found of the neutral, a doublet, from starts that the learned potential OrbMol-v2 proposed. It was relaxed in ωB97X-D3(BJ), in PySCF.", "cross_section": "The binary-encounter-Bethe (BEB) model of Kim and Rudd (Phys. Rev. A 50, 3954), a formula with no fitted constant, on the binding and kinetic energies of Hartree–Fock orbitals from PySCF 2.15.1. Those are in def2-TZVP. The level with the largest share (99%) of the orbital that ωB97X-D3(BJ)'s ion lacks is moved to ωB97M-V's vertical ionisation energy, as is any that lies above that, and the others keep Hartree–Fock's energies, which are often too deep. The rates depend strongly on those levels, so they're rougher than the peak. It's the total over all the ions that a collision gives, but leaves out excitation followed by autoionisation. Orbitals of like energies are listed together. Atoms beyond Ne have that basis uncontracted, and SBKJC core potentials, after Huo and Kim (Chem. Phys. Lett. 319, 576). Ionisation from those cores is left out.", "on_G₀W₀'s_levels": "The same sum, on ωB97X-D3(BJ)'s orbitals in that basis, with their binding energies from PySCF's G₀W₀ (density-fitted, by analytic continuation), and with no level moved. Each estimates a band of the photoelectron spectrum, without spin–orbit coupling, though beyond about 20 eV a real band often breaks up into satellites. Levels that DFT puts deeper than 40 eV only keep DFT's energies, and are marked so. A level's make-up is Löwdin's, in the free atoms' orbitals. Each spin has levels of its own, which only roughly stand for the ion's multiplets.", "dipole_and_polarisability": "ωB97M-V without its VV10 term, in PySCF, with all electrons in x2c-TZVPPall and diffuse functions. The polarisability is the electronic part alone, from the dipole in small static fields."}, "checks_against_measurements": ["On 13 measured peak cross sections of main-group molecules (etchants, CO2 and halides of Si, Ga, Ge and Sn), BEB on Hartree–Fock's levels is off by a mean of 1.54 Å² (20.6%), and it misses the limits that were set beforehand (20% in values, 50% in their differences, and 85% of those with the right sign). Its mean signed error is -9.8%, and its largest is 3.71 Å². Its differences between related molecules are 38% off, and 10 of the 11 that are clearly not zero have the right sign. On those 13, BEB on G₀W₀'s levels is off by 22.7%, and misses the limits too. On 7 more (alcohols, oxides of nitrogen and C2H2), which are too few to judge, the two are off by 12.5% and 20.6%, or 16.1% and 19.5% with a rough value for SiMe4.", "The rates, and the cross sections away from the peak, aren't checked.", "On 240 measured photoelectron bands up to 20 eV, of 50 small closed-shell molecules with no metal (matched in order), G₀W₀ is off by a mean of 0.24 eV (1.6%) and at most 1.0 eV, which passes the limit of 3% that was set beforehand. On 58 measured first bands of closed shells, many with heavy atoms, G₀W₀ is off by a mean of 0.15 eV (1.3%) and at most 0.5 eV, which passes the limit of 3% that was set beforehand. Radicals' aren't checked.", "On 16 measured polarisabilities (of hydrides, halides, three metallocenes and OsO4), ωB97M-V is off by a mean of 0.31 Å³ (3.6%), which passes the limit of 6% that was set beforehand, as do its trends. It had no case like this one, so this counts as unchecked."], "vertical_ionisation_energy_eV": {"ωB97M-V": 7.9, "PBE0-D3(BJ)": 7.88, "r²SCAN-D4": 7.92, "B2GP-PLYP-D3(BJ)": 7.84, "CCSD(T)": 7.84}, "Hartree–Fock_orbitals_[binding_eV,kinetic_eV,electrons]": [[8.4, 28.5, 1, "moved to the ionisation energy"], [10.3, 42.6, 1], [10.7, 39.8, 2], [11.2, 38.2, 1], [13.4, 47.8, 1], [13.9, 48.9, 1], [15.8, 37.0, 1], [16.8, 35.5, 2], [17.2, 35.6, 3], [29.3, 95.8, 2], [29.5, 106.7, 2], [31.5, 350.9, 6], [32.0, 298.8, 4], [122.7, 166.7, 6], [178.7, 88.6, 2], [422.4, 601.9, 4]], "BEB_cross_section_Å²": {"8 eV": 0.012, "10 eV": 0.267, "12 eV": 0.751, "15 eV": 1.68, "20 eV": 3.33, "30 eV": 5.67, "50 eV": 7.66, "70 eV": 8.15, "100 eV": 8.01, "200 eV": 6.59, "500 eV": 4.11, "1000 eV": 2.59}, "its_peak": {"eV": 77, "Å²": 8.17}, "BEB_rate_coefficient_for_Maxwellian_electrons_m³_per_s": {"kT = 2 eV": {"value": 3.9e-16, "with_the_methods'_highest_and_lowest_ionisation_energies": [3.9e-16, 4.1e-16]}, "kT = 3 eV": {"value": 2.5e-15, "with_the_methods'_highest_and_lowest_ionisation_energies": [2.4e-15, 2.5e-15]}, "kT = 5 eV": {"value": 1.3e-14, "with_the_methods'_highest_and_lowest_ionisation_energies": [1.3e-14, 1.3e-14]}, "kT = 10 eV": {"value": 6e-14, "with_the_methods'_highest_and_lowest_ionisation_energies": [6e-14, 6.1e-14]}}, "on_G₀W₀'s_levels": {"G₀W₀_levels_[binding_eV,kinetic_eV,electrons,make-up]": [[7.9, 33.0, 1, "33% Ga 4p, 33% Ga 4s"], [9.5, 44.8, 1, "92% N 2p"], [9.8, 43.7, 1, "85% N 2p"], [10.0, 38.9, 1, "85% N 2p"], [10.2, 39.0, 1, "85% N 2p"], [12.5, 52.8, 1, "73% N 2p"], [12.9, 54.1, 1, "74% N 2p"], [14.9, 38.6, 1, "62% N 2p, 26% Ga 4s"], [15.4, 37.4, 1, "58% N 2p, 30% Ga 4s"], [16.1, 36.9, 3, "65% N 2p, 32% H 1s"], [16.3, 37.2, 1, "65% N 2p, 29% H 1s"], [25.1, 266.1, 2, "68% Ga 3d"], [25.4, 299.3, 2, "80% Ga 3d"], [26.0, 351.7, 6, "99% Ga 3d"], [26.6, 104.9, 2, "50% N 2s, 21% H 1s"], [26.6, 131.7, 2, "46% N 2s, 30% Ga 3d"], [104.8, 165.6, 6, "100% Ga 3p", "DFT's"], [155.6, 87.9, 2, "99% Ga 3s", "DFT's"], [391.3, 601.4, 4, "100% N 1s", "DFT's"]], "BEB_cross_section_Å²": {"8 eV": 0.00748, "10 eV": 0.285, "12 eV": 0.963, "15 eV": 2.02, "20 eV": 3.89, "30 eV": 6.41, "50 eV": 8.54, "70 eV": 9.03, "100 eV": 8.86, "200 eV": 7.31, "500 eV": 4.58, "1000 eV": 2.89}, "its_peak": {"eV": 76, "Å²": 9.05}, "BEB_rate_coefficient_for_Maxwellian_electrons_m³_per_s": {"kT = 2 eV": 4.7e-16, "kT = 3 eV": 2.9e-15, "kT = 5 eV": 1.5e-14, "kT = 10 eV": 6.9e-14}, "agreement": "Its first level, at 7.93 eV, is within 1% of ωB97M-V's vertical ionisation energy. Its peak is 11% above that on Hartree–Fock's levels, and its rate at kT = 3 eV is 19% above theirs."}, "in_ωB97M-V": {"dipole_moment_D": 0.02, "mean_polarisability_Å³": 8.22}, "atoms_in_ωB97X-D3(BJ)_Å": "Ga 0.000 0.000 0.000; N 1.070 1.126 -1.000; H 1.846 0.748 -1.521; H 0.626 1.866 -1.526; N -1.523 0.777 0.700; H -2.087 0.265 1.361; H -1.486 1.754 0.958", "run_times": ["ωB97X-D3(BJ) relaxations of a neutral species, with its vibrations, and its single points in four functionals and with spin–orbit coupling, and its ions at that structure, its Hartree–Fock orbitals and its dipole in small fields, in PySCF (7 atoms): 366 s on 4 vCPUs (AMD EPYC).", "ωB97X-D3(BJ) single points of a neutral and its cation, with the neutral's Hartree–Fock orbitals and G0W0 levels, in PySCF (7 atoms): 42 s on 4 vCPUs (AMD EPYC)."]}